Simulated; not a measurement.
{"formula": "Ca2Au2AsP", "space_group": "P-6m2", "property": "orbital make-up of the electronic states", "method": {"name": "r²SCAN, with Löwdin's projections of the states", "program": "our DFT code", "known_error": "In our tests on 61 crystals, our DFT code and VASP agreed within 0.05 eV on a centre and 1 point on a share nine times in ten, but another choice of orbitals often changes a share by 10 to 60% of itself, and typically moves a centre by 0.1 eV, or by 0.3 for an early metal's d and 0.7 for a metal's p."}, "notes": ["Our DFT code projects the states on free atoms' orbitals, made orthogonal by Löwdin's method, and our own script averages over energy, so counts and shares are approximate.", "A shell's centre is the mean energy of the middle 80% of its filled states, over all its element's atoms, and its marks are the means around their 10% and 90% points. Its count includes its share of the bonds, so a formally empty shell has one too.", "Energies are from the Fermi level, and states are counted down to −12 eV, or −17 for As 4s, As 4p and P 3p. A shell may have gaps between its marks, so its centre is a mean and needn't be a level. Weight in a distant band can pull a mark far out, and the centre too.", "Densities of states are of both spins, and are converged to about 5%, except beside narrow peaks and in dips. Those at the Fermi level are averaged over about 0.1 eV, so beside a steep edge they take in its tail.", "The rest of the states lies in shells that aren't named, such as most elements' outer s, or in no orbital, as between the atoms. Most metals' empty p shells aren't projected on, so their neighbours' counts and shares take in part of that weight.", "The empty d shell of Ca is projected on for the shares, and not for the counts.", "The d shell of Ca is wide enough to take in part of the neighbours' states, so its weight at the Fermi level can be too high.", "These states are calculated without spin–orbit coupling, which would split Au 5d."], "structure": {"cell": {"a": 4.342, "c": 7.943}, "sites": [["Ca", "2g", 0, 0, 0.2454], ["Au", "1c", "1/3", "2/3", 0], ["Au", "1f", "2/3", "1/3", 0.5], ["As", "1d", "1/3", "2/3", 0.5], ["P", "1e", "2/3", "1/3", 0]], "relaxed_in": "r²SCAN", "starting_structure": "a calculated one from the Open Quantum Materials Database"}, "values": {"filled_shells": {"Au 5d": {"electrons_per_atom": 9.6, "centre_eV": -5.78, "lower_mark_eV": -6.9, "upper_mark_eV": -4.0}, "As 4s": {"electrons_per_atom": 1.8, "centre_eV": -11.98, "lower_mark_eV": -12.8, "upper_mark_eV": -5.9}, "As 4p": {"electrons_per_atom": 4.5, "centre_eV": -3.82, "lower_mark_eV": -7.2, "upper_mark_eV": -1.6}, "P 3p": {"electrons_per_atom": 4.5, "centre_eV": -3.88, "lower_mark_eV": -7.2, "upper_mark_eV": -1.7}}, "states_at_the_fermi_level_per_eV_per_atom": 0.03, "mean_states_per_eV_per_atom_in_ranges_from_the_fermi_level": {"−1.5 to 0 eV": 0.089, "−0.3 to 0 eV": 0.032, "0 to 0.3 eV": 0.089, "0 to 1.5 eV": 0.43}, "shares_at_the_fermi_level_percent": {"As 4p": 19, "P 3p": 18, "Ca 3d": 14, "Au 5d": 12, "As 4s": 2, "the rest": 35}, "states_at_the_fermi_level_per_eV_per_atom_of_its_element": {"Ca 3d": 0.013, "Au 5d": 0.011, "As 4s": 0.004, "As 4p": 0.034, "P 3p": 0.032}}, "ground_state": {"method": "r²SCAN", "program": "our DFT code", "energy_above_hull_meV_per_atom": 9, "magnetic_order": "none"}, "notes_on_the_results": {"notes": ["Within 1.5 eV of the Fermi level the density of states, per eV and atom and averaged over about 0.1 eV, is highest (0.75) at +0.65 eV. It stays above half of that from +0.33 to +1.18 eV. Within 1.5 eV of the Fermi level it is lowest (0.025) at −0.05 eV."]}, "run_times": {"this_property": ["Our DFT code, r²SCAN single point with density of states, 2 runs (6 atoms, 500 k-points, 2,916-point k-mesh for the density of states): 48 to 51 s each on 4 vCPUs (AMD EPYC).", "Of these, the runs added for the analysis of the shells (methods run: r²SCAN) used 3.2 vCPU-minutes.", "Of these, the runs added for the analysis of the Fermi level (methods run: r²SCAN) used 3.4 vCPU-minutes.", "A calculation may also rest on runs that weren't added for it."]}}